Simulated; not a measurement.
{"series": "AlH2* + CuCl* → AlH2Cl* + Cu*, on the clean faces of conductors", "what_changes": "the face", "about": "These values are gathered from the members' own records, and the series may have further members that aren't given here. A pair of members is compared in the methods that have both. The methods disagree on it if two put it in opposite orders, each by more than any stated margin, and it's otherwise too close to tell if one is within that margin. Signs are counted likewise. A percentage is null where the mean size is within the margin. Agreement between methods doesn't show that they're right.", "quantities": [{"quantity": "the reaction's energy, in eV", "methods_and_checks": ["Plane-wave PAW DFT. rev-vdW-DF2 made the structures and vibrations, from starts that learned potentials proposed, and r²SCAN+rVV10, optB88-vdW and RPBE are single points on those structures. optB88-vdW is close kin to rev-vdW-DF2, so their agreement shows little, and RPBE has no dispersion, so it binds large fragments too weakly. A star marks what is adsorbed. Each fragment is alone in its cell on a clean face, where a film that grows is crowded and rough. Energies are electronic, with no zero-point energy unless they say so. Against 9 binding energies of H, O and small molecules on Ru, Rh and Ir, derived from measurements, the mean absolute error was 0.33 eV (29% of the mean size) in rev-vdW-DF2, 0.49 (43%) in r²SCAN+rVV10, 0.33 (29%) in optB88-vdW and 0.29 (25%) in RPBE. In rev-vdW-DF2, all of them were too strong. RPBE's error is mostly that of NH₃ and two alkanes, which it binds too weakly or not at all. In rev-vdW-DF2, 7 differences between them of over 0.2 eV (0.61 on average) were 25% off, and 100% had the right sign. So rev-vdW-DF2 missed our pass mark (0.2 eV and 25%, with differences under 50% off and 85% right in sign). Trends between faces are barely tested. No measured case had a halogen, a precursor or a large ligand, or was on Mo or a compound. In all 26 whole reactions that were checked against tabulated enthalpies (of metal halides, carbonyls and RuO₄), all four methods put the way from the gaseous precursor to the film too far uphill, by a mean 1.6 to 1.9 eV a molecule (47% to 57% of the mean size). Their spread doesn't show this error, and how it's shared among the steps is unknown."], "members": [{"member": "Cu(111)", "rev-vdW-DF2": -0.39, "r²SCAN+rVV10": -0.36, "optB88-vdW": -0.38, "RPBE": -0.55}, {"member": "η₂-CuAl(001)", "rev-vdW-DF2": 0.2, "r²SCAN+rVV10": 0.32, "optB88-vdW": 0.15, "RPBE": 0.03}, {"member": "θ-CuAl₂(001)", "note": "Cu* moves distant atoms of the slab by up to 0.63 Å, so its energy may include a change of the face itself.", "rev-vdW-DF2": 0.01, "r²SCAN+rVV10": -0.25, "optB88-vdW": -0.03, "RPBE": 0.03}, {"member": "θ-CuAl₂(101)", "rev-vdW-DF2": -0.25, "r²SCAN+rVV10": -0.21, "optB88-vdW": -0.28, "RPBE": -0.38}], "agreement": {"margin": 0.05, "all methods but RPBE": {"on_each_member's_sign": {"agree": 3, "disagree": 0, "too_close_to_tell": 1}, "on_each_pair's_order": {"agree": 5, "disagree": 0, "too_close_to_tell": 1}}, "all methods": {"on_each_member's_sign": {"agree": 2, "disagree": 0, "too_close_to_tell": 2}, "on_each_pair's_order": {"agree": 4, "disagree": 0, "too_close_to_tell": 2}}, "r²SCAN+rVV10 against rev-vdW-DF2": {"on_each_member's_sign": {"agree": 3, "disagree": 0, "too_close_to_tell": 1}, "on_each_pair's_order": {"agree": 5, "disagree": 0, "too_close_to_tell": 1}, "mean_difference": -0.0175, "mean_absolute_difference_as_percent_of_the_mean_size": 52.9, "mean_absolute_difference_in_changes_between_members_as_percent_of_their_mean_size": 56.7}, "optB88-vdW against rev-vdW-DF2": {"on_each_member's_sign": {"agree": 3, "disagree": 0, "too_close_to_tell": 1}, "on_each_pair's_order": {"agree": 6, "disagree": 0}, "mean_difference": -0.0275, "mean_absolute_difference_as_percent_of_the_mean_size": 15.3, "mean_absolute_difference_in_changes_between_members_as_percent_of_their_mean_size": 9.4}, "RPBE against rev-vdW-DF2": {"on_each_member's_sign": {"agree": 2, "disagree": 0, "too_close_to_tell": 2}, "on_each_pair's_order": {"agree": 5, "disagree": 0, "too_close_to_tell": 1}, "mean_difference": -0.11, "mean_absolute_difference_as_percent_of_the_mean_size": 56.5, "mean_absolute_difference_in_changes_between_members_as_percent_of_their_mean_size": 29.6}}}, {"quantity": "the barrier, as the rise from the reactants to the highest of them, the top and the products, in eV", "methods_and_checks": ["Plane-wave PAW DFT. rev-vdW-DF2 made the structures and vibrations, from starts that learned potentials proposed, and r²SCAN+rVV10, optB88-vdW and RPBE are single points on those structures. optB88-vdW is close kin to rev-vdW-DF2, so their agreement shows little, and RPBE has no dispersion, so it binds large fragments too weakly. A star marks what is adsorbed. Each fragment is alone in its cell on a clean face, where a film that grows is crowded and rough. Energies are electronic, with no zero-point energy unless they say so. Against 15 barriers of small molecules on Ru, Rh, Ir and NiAl, derived from measurements (three are those of functionals that match molecular beams, one of them RPBE), the mean absolute error was 0.41 eV (46% of the mean size) in rev-vdW-DF2, 0.50 (55%) in r²SCAN+rVV10, 0.35 (39%) in optB88-vdW and 0.16 (18%) in RPBE. On average rev-vdW-DF2 put the 7 from the gas 0.56 eV (77%) too low, the 5 splittings on the surface 0.29 eV (31%) too low and the 3 recombinations 0.28 eV (22%) too high. In rev-vdW-DF2, 29 differences between them of over 0.2 eV (0.87 on average) were 58% off, and 86% had the right sign. So rev-vdW-DF2 missed our pass mark (0.2 eV and 25%, with differences under 50% off and 85% right in sign). RPBE met it. Trends between faces are barely tested. No measured case had a halogen, a precursor or a large ligand, or was on Mo or a silicide. In all 26 whole reactions that were checked against tabulated enthalpies (of metal halides, carbonyls and RuO₄), all four methods put the way from the gaseous precursor to the film too far uphill, by a mean 1.6 to 1.9 eV a molecule (47% to 57% of the mean size). Their spread doesn't show this error, and how it's shared among the steps is unknown."], "members": [{"member": "Cu(111)", "note": "The minimum just before the top, with the reactants side by side, lies 0.31 eV below them apart, so the barrier from there is that much higher.", "rev-vdW-DF2": 0.0, "r²SCAN+rVV10": 0.0, "optB88-vdW": 0.0, "RPBE": 0.0}, {"member": "η₂-CuAl(001)", "rev-vdW-DF2": 0.3, "r²SCAN+rVV10": 0.32, "optB88-vdW": 0.4, "RPBE": 0.28}, {"member": "θ-CuAl₂(001)", "note": "Cu* moves distant atoms of the slab by up to 0.63 Å, so its energy may include a change of the face itself. The minimum just before the top, with the reactants side by side, lies 0.25 eV below them apart, so the barrier from there is that much higher.", "rev-vdW-DF2": 0.33, "r²SCAN+rVV10": 0.24, "optB88-vdW": 0.34, "RPBE": 0.2}, {"member": "θ-CuAl₂(101)", "rev-vdW-DF2": 0.23, "r²SCAN+rVV10": 0.22, "optB88-vdW": 0.21, "RPBE": 0.3}], "agreement": {"margin": 0.05, "all methods but RPBE": {"on_each_member's_sign": {"agree": 3, "disagree": 0, "too_close_to_tell": 1}, "on_each_pair's_order": {"agree": 4, "disagree": 0, "too_close_to_tell": 2}}, "all methods": {"on_each_member's_sign": {"agree": 3, "disagree": 0, "too_close_to_tell": 1}, "on_each_pair's_order": {"agree": 3, "disagree": 1, "too_close_to_tell": 2}}, "r²SCAN+rVV10 against rev-vdW-DF2": {"on_each_member's_sign": {"agree": 3, "disagree": 0, "too_close_to_tell": 1}, "on_each_pair's_order": {"agree": 4, "disagree": 0, "too_close_to_tell": 2}, "mean_difference": -0.02, "mean_absolute_difference_as_percent_of_the_mean_size": 14.0, "mean_absolute_difference_in_changes_between_members_as_percent_of_their_mean_size": 32.1}, "optB88-vdW against rev-vdW-DF2": {"on_each_member's_sign": {"agree": 3, "disagree": 0, "too_close_to_tell": 1}, "on_each_pair's_order": {"agree": 5, "disagree": 0, "too_close_to_tell": 1}, "mean_difference": 0.0225, "mean_absolute_difference_as_percent_of_the_mean_size": 15.1, "mean_absolute_difference_in_changes_between_members_as_percent_of_their_mean_size": 34.9}, "RPBE against rev-vdW-DF2": {"on_each_member's_sign": {"agree": 3, "disagree": 0, "too_close_to_tell": 1}, "on_each_pair's_order": {"agree": 3, "disagree": 1, "too_close_to_tell": 2}, "mean_difference": -0.02, "mean_absolute_difference_as_percent_of_the_mean_size": 25.6, "mean_absolute_difference_in_changes_between_members_as_percent_of_their_mean_size": 58.5}}}]}